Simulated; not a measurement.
{"formula": "HoCrTeO6", "space_group": "P-31c", "property": "shifts of the vibrations at Γ with pressure", "method": {"name": "harmonic modes at Γ, from force constants by displacements in r²SCAN+U, in cells with 2% less and more volume, with the shape and atoms relaxed, in the same magnetic order", "program": "Our DFT code, with our own scripts for the modes and their slopes", "known_error": "We haven't tested a magnet's slopes against measurement, but in 14 insulators without moments, half of 62 measured slopes, all under 10 cm⁻¹ per GPa, were met within 0.4."}, "notes": ["A Grüneisen parameter is −d ln ν/d ln V, and a slope is that times the frequency over the bulk modulus, both at zero pressure and 0 K.", "In our tests, two codes' Grüneisen parameters differed by up to 0.15 for lines above 170 cm⁻¹, and mostly by up to 0.4 for those from 90 to 150, and none under 90 was compared. For a line near 90 cm⁻¹ that pressure softens fast, they were −5.9 and −4.4.", "Polar modes are taken at their transverse frequencies.", "The magnetic order lowers the symmetry, and so splits some lines. Their means are given.", "Our tests of these vibrations against measurement had no crystal with a partly filled 4f shell in the core.", "The values leave out spin–orbit coupling.", "The remaining notes are on the crystal's structure and ground state.", "Ho is calculated as trivalent, with its 4f electrons held in the core, so their moment and levels are left out. Its PAW file is pslibrary's, regenerated with an added f projector that was set by agreement with VASP.", "In our tests on oxides, the gap in r²SCAN with a U missed measured ones by 0.5 eV on average, and was about as often too wide as too narrow.", "The ground state's values with spin–orbit coupling are our DFT code's without it, plus the changes that VASP finds in r²SCAN+U, since our DFT code can't add it with our PAW files that hold 4f electrons in the core.", "r²SCAN+U can choose the wrong magnetic order, or give one to a crystal that really has none."], "caution": "The crystal's structure or ground state is in some doubt; see the notes after the results.", "values": {"highest_mode_slope_cm-1_per_GPa": 4.7, "highest_mode_gruneisen_parameter": 1.03, "least_gruneisen_parameter_of_modes_from_50_cm-1": -0.69, "modes": [{"frequency_cm-1": 107, "symmetry": "Eu", "allowed_in": "infrared", "gruneisen_parameter": 2.3, "slope_cm-1_per_GPa": 1.5, "kinetic_energy_and_motion": "Ho 98%"}, {"frequency_cm-1": 112, "symmetry": "Eg", "allowed_in": "Raman", "gruneisen_parameter": 2.2, "slope_cm-1_per_GPa": 1.5, "kinetic_energy_and_motion": "Te 49%, O 32%, Cr 19%"}, {"frequency_cm-1": 144, "symmetry": "Eu", "allowed_in": "infrared", "gruneisen_parameter": 2.6, "slope_cm-1_per_GPa": 2.3, "kinetic_energy_and_motion": "Ho 62%, Te 17%"}, {"frequency_cm-1": 146, "symmetry": "A2u", "allowed_in": "infrared", "gruneisen_parameter": -0.1, "slope_cm-1_per_GPa": -0.1, "kinetic_energy_and_motion": "Ho 54%, O 33%"}, {"frequency_cm-1": 148, "symmetry": "A2g", "allowed_in": "neither Raman nor infrared", "gruneisen_parameter": 1.1, "slope_cm-1_per_GPa": 1.0, "kinetic_energy_and_motion": "Te 58%, O 32%"}, {"frequency_cm-1": 175, "symmetry": "A1u", "allowed_in": "neither Raman nor infrared", "gruneisen_parameter": 0.83, "slope_cm-1_per_GPa": 0.9, "kinetic_energy_and_motion": "Ho 98%"}, {"frequency_cm-1": 214, "symmetry": "A2g", "allowed_in": "neither Raman nor infrared", "gruneisen_parameter": 0.08, "slope_cm-1_per_GPa": 0.1, "kinetic_energy_and_motion": "Cr 67%, Te 21%"}, {"frequency_cm-1": 217, "symmetry": "A2u", "allowed_in": "infrared", "gruneisen_parameter": 0.11, "slope_cm-1_per_GPa": 0.1, "kinetic_energy_and_motion": "Cr 53%, Te 37%"}, {"frequency_cm-1": 227, "symmetry": "Eu", "allowed_in": "infrared", "gruneisen_parameter": -0.69, "slope_cm-1_per_GPa": -1.0, "kinetic_energy_and_motion": "O 98%"}, {"frequency_cm-1": 268, "symmetry": "Eg", "allowed_in": "Raman", "gruneisen_parameter": 0.28, "slope_cm-1_per_GPa": 0.5, "kinetic_energy_and_motion": "O 95%"}, {"frequency_cm-1": 290, "symmetry": "A2u", "allowed_in": "infrared", "gruneisen_parameter": 1.5, "slope_cm-1_per_GPa": 2.7, "kinetic_energy_and_motion": "O 78%"}, {"frequency_cm-1": 330, "symmetry": "A2g", "allowed_in": "neither Raman nor infrared", "gruneisen_parameter": 1.1, "slope_cm-1_per_GPa": 2.2, "kinetic_energy_and_motion": "O 88%"}, {"frequency_cm-1": 335, "symmetry": "Eu", "allowed_in": "infrared", "gruneisen_parameter": 0.05, "slope_cm-1_per_GPa": 0.1, "kinetic_energy_and_motion": "O 82%, Te 17%"}, {"frequency_cm-1": 354, "symmetry": "A1u", "allowed_in": "neither Raman nor infrared", "gruneisen_parameter": 0.06, "slope_cm-1_per_GPa": 0.1, "kinetic_energy_and_motion": "O 100%"}, {"frequency_cm-1": 354, "symmetry": "Eg", "allowed_in": "Raman", "gruneisen_parameter": 0.42, "slope_cm-1_per_GPa": 0.9, "kinetic_energy_and_motion": "O 78%, Te 22%"}, {"frequency_cm-1": 378, "symmetry": "Eu", "allowed_in": "infrared", "gruneisen_parameter": 0.73, "slope_cm-1_per_GPa": 1.7, "kinetic_energy_and_motion": "Cr 59%, Te 26%"}, {"frequency_cm-1": 386, "symmetry": "Eg", "allowed_in": "Raman", "gruneisen_parameter": 0.79, "slope_cm-1_per_GPa": 1.9, "kinetic_energy_and_motion": "Cr 63%, O 20%, Te 18%"}, {"frequency_cm-1": 388, "symmetry": "A1g", "allowed_in": "Raman", "gruneisen_parameter": 0.49, "slope_cm-1_per_GPa": 1.2, "kinetic_energy_and_motion": "O 100%"}, {"frequency_cm-1": 475, "symmetry": "Eu", "allowed_in": "infrared", "gruneisen_parameter": 1.51, "slope_cm-1_per_GPa": 4.4, "kinetic_energy_and_motion": "O 82%, Cr 16%; stretches Cr–O"}, {"frequency_cm-1": 490, "symmetry": "Eg", "allowed_in": "Raman", "gruneisen_parameter": 1.43, "slope_cm-1_per_GPa": 4.3, "kinetic_energy_and_motion": "O 89%; stretches Cr–O"}, {"frequency_cm-1": 503, "symmetry": "Eu", "allowed_in": "infrared", "gruneisen_parameter": 1.22, "slope_cm-1_per_GPa": 3.8, "kinetic_energy_and_motion": "O 95%; stretches Cr–O"}, {"frequency_cm-1": 512, "symmetry": "Eg", "allowed_in": "Raman", "gruneisen_parameter": 1.23, "slope_cm-1_per_GPa": 3.9, "kinetic_energy_and_motion": "O 95%; stretches Cr–O"}, {"frequency_cm-1": 528, "symmetry": "A2u", "allowed_in": "infrared", "gruneisen_parameter": 1.16, "slope_cm-1_per_GPa": 3.8, "kinetic_energy_and_motion": "O 73%, Cr 24%; stretches Cr–O"}, {"frequency_cm-1": 547, "symmetry": "A2g", "allowed_in": "neither Raman nor infrared", "gruneisen_parameter": 1.16, "slope_cm-1_per_GPa": 3.9, "kinetic_energy_and_motion": "O 88%; stretches Cr–O"}, {"frequency_cm-1": 584, "symmetry": "Eu", "allowed_in": "infrared", "gruneisen_parameter": 1.2, "slope_cm-1_per_GPa": 4.3, "kinetic_energy_and_motion": "O 98%; stretches Te–O"}, {"frequency_cm-1": 587, "symmetry": "A1g", "allowed_in": "Raman", "gruneisen_parameter": 1.0, "slope_cm-1_per_GPa": 3.6, "kinetic_energy_and_motion": "O 100%; stretches Cr–O"}, {"frequency_cm-1": 593, "symmetry": "A1u", "allowed_in": "neither Raman nor infrared", "gruneisen_parameter": 1.02, "slope_cm-1_per_GPa": 3.7, "kinetic_energy_and_motion": "O 100%; stretches Cr–O"}, {"frequency_cm-1": 610, "symmetry": "Eg", "allowed_in": "Raman", "gruneisen_parameter": 1.25, "slope_cm-1_per_GPa": 4.7, "kinetic_energy_and_motion": "O 98%; stretches Te–O"}, {"frequency_cm-1": 610, "symmetry": "A2u", "allowed_in": "infrared", "gruneisen_parameter": 1.15, "slope_cm-1_per_GPa": 4.3, "kinetic_energy_and_motion": "O 85%; stretches Te–O"}, {"frequency_cm-1": 665, "symmetry": "Eu", "allowed_in": "infrared", "gruneisen_parameter": 1.21, "slope_cm-1_per_GPa": 4.9, "kinetic_energy_and_motion": "O 94%; stretches Te–O"}, {"frequency_cm-1": 681, "symmetry": "Eg", "allowed_in": "Raman", "gruneisen_parameter": 1.23, "slope_cm-1_per_GPa": 5.1, "kinetic_energy_and_motion": "O 94%; stretches Te–O"}, {"frequency_cm-1": 714, "symmetry": "A1u", "allowed_in": "neither Raman nor infrared", "gruneisen_parameter": 1.08, "slope_cm-1_per_GPa": 4.7, "kinetic_energy_and_motion": "O 99%; stretches Te–O"}, {"frequency_cm-1": 721, "symmetry": "A1g", "allowed_in": "Raman", "gruneisen_parameter": 1.11, "slope_cm-1_per_GPa": 4.9, "kinetic_energy_and_motion": "O 100%; stretches Te–O"}, {"frequency_cm-1": 747, "symmetry": "A2g", "allowed_in": "neither Raman nor infrared", "gruneisen_parameter": 1.03, "slope_cm-1_per_GPa": 4.7, "kinetic_energy_and_motion": "O 80%; stretches Te–O"}], "bulk_modulus_GPa": 163, "percent_change_of_axes_for_1_percent_of_volume": {"a": 0.23, "c": 0.54}}, "structure": {"cell": {"a": 5.113, "c": 9.656}, "sites": [["Ho", "2b", 0, 0, 0], ["Cr", "2c", "1/3", "2/3", 0.25], ["Te", "2d", "2/3", "1/3", 0.25], ["O", "12i", 0.009, 0.3642, 0.6395]], "relaxed_in": "r²SCAN+U (U = 1 eV on Cr)", "starting_structure": "a calculated one from the Materials Project"}, "ground_state": {"method": "r²SCAN+U", "program": "our DFT code", "energy_above_hull_meV_per_atom": 0, "magnetic_order_without_4f_moments": "antiferromagnetic"}, "notes_on_the_results": {"notes": ["A separate calculation of its harmonic spectrum, by frozen waves, found no imaginary mode at its own wavevectors.", "The remaining notes are on the crystal's structure and ground state.", "Learned potentials relaxed some other structures of this formula and put them higher, and DFT didn't calculate them, so one may still be lower."]}, "run_times": {"this_property": ["Our DFT code, r²SCAN+U relaxation in a fixed cell, 7 runs (36 atoms, 90 k-points, spin-polarised): from 64 s (2 steps) to 2.0 min (5 steps) on 16 vCPUs (AMD EPYC), summing to 12 min.", "Our DFT code, r²SCAN+U finite-difference Γ-point phonons with their ground state, 3 runs (36 atoms, 24 k-points, spin-polarised): 40 to 61 min each on 16 vCPUs (Intel Xeon), summing to 2.5 h.", "Together these used 43 vCPU-hours."]}}